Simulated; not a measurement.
{"formula": "Hf2Zr3In", "space_group": "Pmc2_1", "property": "plasma frequency and Fermi velocity", "method": {"name": "r²SCAN", "program": "The DFT code and BoltzTraP2 26.3.1", "known_error": "In our tests on 28 metals, its plasma frequencies missed the measured ones by 13% in the median and were mostly too high, most of all in the magnets Fe and FeSn, at 1.7 and 2.6 times the measured."}, "notes": ["BoltzTraP2 interpolated the bands from 891 irreducible k-points. The sums over the Fermi surface are at 300 K, without spin–orbit coupling. The plasma frequency is Drude's, unscreened. All electrons are taken to have one mean free path λ, which isn't calculated. Correlations that make electrons heavier are left out."], "values": {"plasma_frequency_eV": 2.22, "rms_fermi_velocity_1e5_m_per_s": 2.11, "resistivity_times_mean_free_path_1e-16_ohm_m2": 23.1, "lowest_plasma_frequency_eV": 1.97, "highest_plasma_frequency_eV": 2.64, "resistivity_times_mean_free_path_along_best_axis_1e-16_ohm_m2": 16.5, "resistivity_times_mean_free_path_along_worst_axis_1e-16_ohm_m2": 29.9}, "structure": {"cell": {"a": 5.175, "b": 9.407, "c": 5.605}, "sites": [["Hf", "2a", 0, 0.0857, 0], ["Hf", "2b", 0.5, 0.2545, 0.1498], ["Zr", "2a", 0, 0.2437, 0.5004], ["Zr", "2a", 0, 0.4291, 0.9432], ["Zr", "2b", 0.5, 0.0819, 0.6772], ["In", "2b", 0.5, 0.4158, 0.6338]], "relaxed_in": "r²SCAN", "starting_structure": "a calculated one from the Alexandria database"}, "ground_state": {"method": "r²SCAN", "program": "dft", "energy_above_hull_meV_per_atom": 85, "magnetic_order": "none"}, "notes_on_the_results": {"notes": ["The plasma frequency is 2.64 eV along c, 1.98 along a and 1.97 along b, with a root mean square of 2.22. On their own k-mesh, these sums have 0.96 states per eV and atom at the Fermi level.", "The resistivity times λ is 16.5 × 10⁻¹⁶ Ω m² along c, 28.1 along a and 29.9 along b, with a harmonic mean of 23.1."]}, "run_times": {"this_property": ["r²SCAN single point with band energies, 7 runs (12 atoms, 150 k-points): from 30 s (bands at 135 k-points) to 2.0 min (bands at 891 k-points) on 16 vCPUs (Intel Xeon), summing to 9.0 min.", "BoltzTraP2, band interpolation and Boltzmann transport, 4 runs (12 atoms, 9 bands): from 4 s (60 irreducible k-points) to 6 s (891 irreducible k-points) on 4 vCPUs (AMD EPYC), summing to 18 s.", "Together these used 2.4 vCPU-hours."]}}